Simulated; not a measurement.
{"formula": "Ni3N", "space_group": "P6_322", "property": "electron–phonon coupling and superconductivity", "method": {"name": "Harmonic phonons and their coupling to the electrons by linear response in r²SCAN, without spin–orbit coupling, and then the isotropic Eliashberg equations, with an assumed μ* of 0.13, the conventional value (arXiv:cond-mat/9604124), which we take at the phonons' root mean square energy", "program": "dft", "known_error": "In our tests on 39 superconductors it gave 0.3 to 5.5 times the measured transition temperature, and typically 1.3 times, on 20 its λ was typically 1.5 times the value inferred from experiment, and a few metals that hardly superconduct, or don't, got transitions of up to 12 K."}, "notes": ["The mesh of phonons stands for a supercell 13 Å wide. The electrons' smearing of 0.4 eV, with which the phonons were calculated, can hide a weak charge-density wave. For the sums over the Fermi surface, the phonons and their coupling were interpolated onto a much denser mesh.", "A transition temperature of zero means that none was found down to 0.1 K."], "caution": "Some of these results are doubtful; see the notes after them.", "values": {"electron_phonon_coupling_lambda": 0.31, "lambda_by_the_element_that_moves": {"Ni": 0.26, "N": 0.05}, "three_lowest_branches_share_of_lambda_percent": 19, "most_strongly_coupled_share_of_the_zone_that_gives_half_of_lambda_percent": 35, "superconducting_temperature_K": 0.0, "superconducting_temperature_at_other_mu_star_K": {"0.10": 0.15, "0.16": 0}, "superconducting_temperature_anisotropic_K": 0.0, "sommerfeld_coefficient_with_phonon_enhancement_mJ_per_K2_per_mol_of_formula_units": 7.2, "states_of_both_spins_at_fermi_level_per_eV_per_atom": 0.59, "plasma_energy_eV": 3.0, "root_mean_square_fermi_speed_1e6_m_per_s": 0.24, "coupling_weighted_logarithmic_mean_phonon_energy_meV": 23, "coupling_weighted_root_mean_square_phonon_energy_meV": 34, "lambda_times_mean_square_phonon_energy_meV2": 350, "phonon_energy_below_which_half_of_lambda_lies_meV": 20, "highest_phonon_energy_meV": 78}, "structure": {"cell": {"a": 4.574, "c": 4.238}, "sites": [["Ni", "6g", 0.329, 0, 0], ["N", "2c", "1/3", "2/3", 0.25]], "relaxed_in": "r²SCAN", "starting_structure": "a calculated one from the Materials Project"}, "ground_state": {"method": "r²SCAN", "program": "dft", "energy_above_hull_meV_per_atom": 31, "magnetic_order": "none"}, "notes_on_the_results": {"notes": ["With an eighth of the points on the mesh for the Fermi surface, λ comes out 13% lower. The density of states on the mesh for the Fermi surface is 5% above the converged one, so λ is probably about as much too high. The figure that is given for the states at the Fermi level is the converged one, and not the mesh's. The phonons' own mesh wasn't refined. The phonons were calculated directly at none of the wavevectors that would double the primitive cell, so an instability there could be missed."]}, "run_times": {"this_property": ["r²SCAN single point, 2 runs (8 atoms): 6 s (150 k-points) and 16 s (1,452 k-points) on 4 vCPUs (AMD EPYC).", "r²SCAN relaxation (8 atoms, 576 k-points, 4 steps): 16 s on 4 vCPUs (AMD EPYC).", "r²SCAN DFPT electron–phonon coupling with its ground state, Boltzmann resistivity and Eliashberg equations (8 atoms, 9×9×9 k-mesh, 3×3×3 q-mesh, 20×20×20 fine k- and q-mesh): 2.9 h on 60 vCPUs (Intel Xeon).", "Together these used 176 vCPU-hours."]}}